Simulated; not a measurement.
{"formula": "SrICl", "space_group": "P2_1/m", "property": "effective masses", "method": {"name": "r²SCAN+rVV10 without spin–orbit coupling or phonons, as the bare bands' conductivity masses, averaged over each edge's carriers at 300 K", "program": "The DFT code and BoltzTraP2 26.3.1", "known_error": "In our tests against HSE06 with spin–orbit coupling, r²SCAN's mean masses were 8% off for the electrons of 12 semiconductors and 13% off for the holes of nine, which were mostly too light."}, "notes": ["A carrier's mass is the harmonic mean over directions.", "The distance to the next band is the least at one k-point, among the states within 0.1 eV of the edge.", "Spin–orbit coupling on its heavy atoms can change the masses markedly.", "Coordinates of k are in the reciprocal axes of the conventional cell.", "The remaining notes are on the crystal's structure and ground state.", "The gap of a halide in r²SCAN+rVV10 is typically 25 to 35% too narrow, by our tests.", "With spin–orbit coupling a gap in r²SCAN+rVV10 is usually too narrow, so it needn't be nearer the real one than the gap without."], "caution": "Some of these results are doubtful; see the notes after them.", "values": {"electron_mass_mₑ": 1.0, "electron_masses_by_direction_mₑ": {"at 17° from c": 0.83, "along b": 0.88, "at 17° from the normal to the bc plane": 1.6}, "electron_density_of_states_mass_mₑ": 1.8, "effective_density_of_conduction_states_at_300_K_per_cm3": 6e+19, "conduction_bottom_at": "Γ", "distance_to_the_next_conduction_band_eV": 0.06, "hole_mass_mₑ": 1.6, "hole_masses_by_direction_mₑ": {"along b": 0.89, "along a": 1.5, "normal to the ab plane": 21}, "hole_density_of_states_mass_mₑ": 2.3, "effective_density_of_valence_states_at_300_K_per_cm3": 8.7e+19, "valence_top_at": "zone-boundary point k = (0, 0, 0.5)", "distance_to_the_next_valence_band_eV": 0.06}, "structure": {"cell": {"a": 6.396, "b": 4.68, "c": 7.85, "beta": 109.06}, "sites": [["Sr", "2e", 0.1579, 0.25, 0.2605], ["I", "2e", 0.7172, 0.25, 0.4078], ["Cl", "2e", 0.776, 0.25, 0.9299]], "relaxed_in": "r²SCAN+rVV10", "starting_structure": "a calculated one from the Alexandria database"}, "ground_state": {"method": "r²SCAN+rVV10", "program": "dft", "energy_above_hull_meV_per_atom": 64, "magnetic_order": "none"}, "notes_on_the_results": {"notes": ["With spin–orbit coupling the conduction bottom is at a point near k = (0.11, 0.34, 0.02), so the electrons' masses may differ from these.", "The remaining notes are on the crystal's structure and ground state.", "The crystal lies 64 meV per atom above another structure of this formula, one from the Materials Project in space group Pnma."]}, "run_times": {"this_property": ["r²SCAN+rVV10 single point with band energies (6 atoms, 40 k-points, bands at 74 k-points): 10 s on 4 vCPUs (Intel Xeon).", "r²SCAN+rVV10 single point with band energies, 4 runs (6 atoms, 40 k-points): from 7 s (bands at 320 k-points) to 15 s (bands at 260 k-points) on 16 vCPUs (Intel Xeon), summing to 40 s.", "BoltzTraP2, band interpolation and Boltzmann transport (6 atoms, 5 bands, 589 irreducible k-points): 7 s on 4 vCPUs (AMD EPYC).", "Together these used 12 vCPU-minutes."]}}